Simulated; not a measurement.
{"formula": "Ag2Ru2O7", "space_group": "C2/m", "property": "magnetic ordering temperature, exchange couplings and magnons", "method": {"name": "r²SCAN linear response, with a classical Monte Carlo", "program": "The DFT code and UppASD 6.0.2", "known_error": "On insulators it came within a fifth of the measured ordering temperature for 10 of 16 in our first test, but within a quarter for only 3 of 11 in a second, where it gave 0.5 to 5 times the measured one."}, "notes": ["The spins are turned slightly, with all the electrons free to relax, and the energy is mapped on E = −Σ J e·e over pairs of unit vectors, so a positive J favours parallel spins.", "The magnons are from linear spin-wave theory without anisotropy.", "The response is on a k-mesh of 100 points, with 232 empty bands and a smearing of 0.05 eV.", "Moments on 4d and 5d elements, here Ru, often shrink when they're turned far, which this model leaves out. Of the insulators on which we first tested this response against measurement, only one had such spins.", "The Curie–Weiss temperature is much rougher than an ordering temperature, and can have the wrong sign where couplings compete.", "A coupling's neighbours are the number of such pairs that an atom of its first site has, on average.", "With the same couplings, quantum spins S would have mean-field and Curie–Weiss temperatures (S + 1)/S times as large as these classical ones.", "An element's sites are numbered as they come in the structure.", "The remaining notes are on the crystal's structure and ground state.", "r²SCAN can choose the wrong magnetic order, or give one to a crystal that really has none."], "caution": "Some of these results are doubtful; see the notes after them.", "values": {"neel_temperature_K": 103, "mean_field_temperature_K": 460, "curie_weiss_temperature_K": -436, "model_keeps_the_order": true, "magnon_bandwidth_meV": 168, "fastest_magnon_speed_km_per_s": 67, "slowest_magnon_speed_km_per_s": 15, "mean_spins_with_what_they_induce_μB": {"Ru": 1.08}, "chief_couplings": [{"pair": "Ru–Ru", "distance_Å": 3.11, "neighbours": 1, "spins": "opposed", "J_meV": -1.7}, {"pair": "Ru–Ru", "distance_Å": 3.7, "neighbours": 1, "spins": "opposed", "J_meV": -100.1}, {"pair": "Ru–Ru", "distance_Å": 5.59, "neighbours": 2, "spins": "opposed", "J_meV": 1.6}, {"pair": "Ru–Ru", "distance_Å": 5.78, "neighbours": 4, "spins": "opposed", "J_meV": -2.7}, {"pair": "Ru–Ru", "distance_Å": 6.48, "neighbours": 2, "spins": "opposed", "J_meV": -3.0}]}, "structure": {"cell": {"a": 6.342, "b": 9.671, "c": 5.59, "beta": 99.81}, "sites": [["Ag", "4g", 0, 0.3124, 0], ["Ru", "4i", 0.2581, 0, 0.3872], ["O", "2c", 0, 0, 0.5], ["O", "4i", 0.4268, 0, 0.6894], ["O", "8j", 0.2261, 0.1532, 0.2147]], "relaxed_in": "r²SCAN", "starting_structure": "a calculated one from the Alexandria database"}, "ground_state": {"method": "r²SCAN", "program": "dft", "energy_above_hull_meV_per_atom": 40, "magnetic_order": "antiferromagnetic"}, "notes_on_the_results": {"notes": ["In this calculation it is an insulator. That is judged on a k-mesh, between whose points so narrow a gap may close. The moment on O3 (0.14 μB) counts as induced, and not as a spin.", "All of one atom's couplings add up to: Ru +119 meV. In such a sum each counts as positive where it favours this order. The model fades them out between 7 and 14 Å, and each sum is of the faded ones, though the chief couplings are given whole. In the model, parallel spins lie 116 meV per spin above this order, with the structure held.", "In the model this order is stable against every small turn, so no spiral, canting or other order lies lower.", "The remaining notes are on the crystal's structure and ground state.", "The crystal lies 40 meV per atom above another structure of this formula, one built by analogy with a form of Ag₂Ir₂O₇, in space group Fd-3m.", "Without a U, the gap in r²SCAN of a compound with moments on an open d shell can be several times too narrow.", "The ground state leaves out spin–orbit coupling, which is strong on Ru, and can change or remove the moments, and with them the order and any gap."]}, "run_times": {"this_property": ["r²SCAN single point (22 atoms, 48 k-points, spin-polarised, light settings): 9 s on 16 vCPUs (AMD EPYC).", "r²SCAN single point with exchange couplings (22 atoms, 100 k-points, spin-polarised): 13 min on 16 vCPUs (AMD EPYC).", "UppASD, classical Heisenberg Monte Carlo temperature scan with the model's ground state and spin waves (4 spins and 278 couplings per cell, supercells of some thousands of spins): 31 s on 16 vCPUs (AMD EPYC).", "Together these used 3.6 vCPU-hours."]}}